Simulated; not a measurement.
{"formula": "Ti3Sn", "space_group": "Pm-3m", "property": "surface energy and work function", "of": {"face": "(1 1 0)", "termination": "half a plane of Ti, with TiSn at 1.48 Å beneath it as cut"}, "method": {"name": "r²SCAN on a slab", "program": "dft", "known_error": "In our r²SCAN tests on four faces of Fe and Ni, work functions were 0.25 to 1.0 eV too low, and Fe's mean surface energy matched measurement; other magnets' are untested."}, "notes": ["Those differ slightly, which adds to the error of any difference between the runs, and can by itself fail a check.", "The slab was started in the crystal's magnetic order, and no other was tried at the face.", "The surface stress is rough: in our test on one face of a metal, it went from 0.8 to 1.9 N/m with the mesh and the thickness.", "The moments are sizes, for each element's outermost atoms, however deep those lie. Each is within a sphere whose radius is about 0.4 of its atom's shortest bond, so a change in that bond at the face changes the value by that alone.", "The cut leaves half of one plane on each side, and a face that ends in a whole plane can have very different values.", "The cut breaks 24.1 Ti–Sn (2.96 Å) and 24.1 Ti–Ti (2.96 Å) bonds per nm², for the two new faces together.", "The slab is bare and stoichiometric. A learned potential (PET-OMat) chose its cut and starting positions, from which r²SCAN relaxed it. A reconstruction may have been missed, and no other thickness was tried.", "The values leave out spin–orbit coupling.", "The remaining notes are on the crystal's structure and ground state.", "A real form can lie above another if it is made at high pressure or temperature. DFT can also misrank two forms, as r²SCAN puts rutile above anatase, and hcp Co above bcc.", "r²SCAN can give a metal moments that are too large, or that the real one lacks, and can choose the wrong order."], "caution": "Some of these results are doubtful; see the notes after them.", "structure": {"cell": {"a": 4.192}, "sites": [["Ti", "3c", 0, 0.5, 0.5], ["Sn", "1a", 0, 0, 0]], "relaxed_in": "r²SCAN", "starting_structure": "a calculated one from the Materials Project", "slab": {"atoms": 32, "thickness_A": 11.9, "surface_cell": {"a": 5.93, "b": 8.38, "gamma": 90.0}}}, "values": {"surface_energy_J_per_m2": 1.76, "work_function_eV": 3.67, "tensile_surface_stress_averaged_over_directions_N_per_m": 1.1, "outer_atoms_move_out_from_slab_middle_A": {"Ti": -0.3}, "moment_within_spheres_of_topmost_atoms_μB": {"Ti": 1.5}, "their_moment_within_spheres_in_the_crystal_μB": {"Ti": 1.07}}, "ground_state": {"method": "r²SCAN", "program": "dft", "energy_above_hull_meV_per_atom": 41, "magnetic_order": "ferromagnetic"}, "notes_on_the_results": {"notes": ["Another cut of this face gives 1.78 J/m², as the mean of its two sides.", "Another cut of this face, which the learned potential puts about as low or lower, wasn't calculated to the end or failed a check.", "The remaining notes are on the crystal's structure and ground state.", "The crystal lies 41 meV per atom above another structure of this formula, one built by analogy in space group Pm-3n."]}, "run_times": {"this_property": ["The learned potential PET-OMat, first guess at the structure, which DFT may not use (4 atoms): 13 s on 4 vCPUs (Intel Xeon).", "The learned potential PET-OMat, screening and relaxations of candidate slabs, 3 runs (at most 96 atoms): from 26 s (1 face) to 73 s (8 faces) on 16 vCPUs, summing to 2.1 min.", "r²SCAN relaxation in a fixed cell, 3 runs (spin-polarised, cell with vacuum): from 93 s (12 atoms, 81 k-points, 4 steps) to 13 min (32 atoms, 35 k-points, 7 steps) on 16 vCPUs (AMD EPYC), summing to 18 min.", "r²SCAN single point, 2 runs (spin-polarised, cell with vacuum): 70 s (20 atoms, 100 k-points) and 3.2 min (16 atoms, 130 k-points) on 16 vCPUs (AMD EPYC).", "r²SCAN single point (32 atoms, 70 k-points, spin-polarised, cell with vacuum): 42 min on 32 vCPUs (Intel Xeon).", "r²SCAN single point, 3 runs (4 atoms, spin-polarised): from 20 s (2,704 k-points) to 55 s (2,860 k-points) on 4 vCPUs (AMD EPYC), summing to 2.2 min.", "r²SCAN single point, 3 runs (spin-polarised): from 23 s (12 atoms, 169 k-points, cell with vacuum) to 1.8 min (32 atoms, 70 k-points, cell with vacuum) on 16 vCPUs (AMD EPYC), summing to 2.7 min.", "r²SCAN relaxation in a fixed cell, 2 runs (spin-polarised, cell with vacuum, 6 steps): 46 s (16 atoms, 63 k-points) and 1.9 min (32 atoms, 35 k-points) on 16 vCPUs (AMD EPYC).", "r²SCAN single point, with its SCF unconverged (32 atoms, 70 k-points, spin-polarised, cell with vacuum): 17 min on 16 vCPUs (AMD EPYC).", "Together these used 35 vCPU-hours.", "These runs were for 5 cuts of its faces together."]}}